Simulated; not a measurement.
{"formula": "Cs2TlYCl6", "space_group": "P2_1/c", "property": "band gap", "method": {"name": "HSE06, without phonons or spin–orbit coupling, but for the values that name the coupling", "program": "dft", "known_error": "In our tests on ten halides of Tl or Pb, HSE06 without spin–orbit coupling missed the measured gap by 0.3 eV on average, either way."}, "notes": ["The change that spin–orbit coupling makes to the gap is from HSE06 made self-consistent with it.", "In our tests on five halides of Tl or Pb, HSE06's gap with the coupling was 0.4 to 1.0 eV narrower than the measured one.", "Coordinates of k are in the reciprocal axes of the conventional cell."], "caution": "The crystal's structure or ground state is in some doubt; see the notes after the results.", "structure": {"cell": {"a": 7.576, "b": 8.128, "c": 13.454, "beta": 123.47}, "sites": [["Cs", "4e", 0.2284, 0.0654, 0.7521], ["Tl", "2a", 0, 0, 0], ["Y", "2d", 0.5, 0, 0.5], ["Cl", "4e", 0.177, 0.1728, 0.4666], ["Cl", "4e", 0.2921, 0.7229, 0.4645], ["Cl", "4e", 0.3402, 0.0141, 0.2701]], "relaxed_in": "r²SCAN+rVV10", "starting_structure": "a calculated one from the Alexandria database"}, "values": {"band_gap_eV": 5.26, "gap_type": "indirect", "valence_top_at": "zone-boundary point k = (0, 0.5, 0.5)", "conduction_bottom_at": "zone-boundary point k = (0.5, 0, 0)", "least_direct_gap_eV": 5.3, "least_direct_gap_at": "zone-boundary point k = (0.5, 0, 0)", "band_gap_with_spin_orbit_eV": 4.87, "least_direct_gap_with_spin_orbit_eV": 4.92}, "ground_state": {"method": "r²SCAN+rVV10", "program": "dft", "energy_above_hull_meV_per_atom": 16, "band_gap_eV": 4.61, "band_gap_with_spin_orbit_eV": 4.25, "magnetic_order": "none"}, "notes_on_the_results": {"notes": ["The remaining notes are on the crystal's structure and ground state.", "Learned potentials relaxed some other structures of this formula and put them higher, and DFT didn't calculate them, so one may still be lower."]}, "run_times": {"this_property": ["HSE06 single point with band energies, 2 runs (20 atoms, 8 k-points): 29 s (bands at 6 k-points) and 31 s (bands at 2 k-points) on 16 vCPUs (Intel Xeon).", "HSE06+SOC single point with band energies (20 atoms, 8 k-points, bands at 2 k-points): 4.0 min on 32 vCPUs (Intel Xeon).", "Together these used 2.4 vCPU-hours."]}}